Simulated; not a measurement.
{"formula": "CdMn2SnCl8", "space_group": "P2/m", "property": "orbital make-up of the electronic states", "method": {"name": "r²SCAN+U+rVV10 (U = 1.7 eV on Mn), with Löwdin's projections of the states", "program": "our DFT code", "known_error": "In our tests on eleven compounds of Cr to Ni, VASP's U, which acts on other orbitals than our DFT code's, gave the d states 1 to 9 points more of the valence edge, in one made the lowest empty state another band's, and moved the d states' centre up by up to 0.4 eV and the anion's p down by up to 0.6 in the five where those were compared, while another choice of orbitals often changes a share by 10 to 60% of itself."}, "notes": ["Our DFT code projects the states on free atoms' orbitals, made orthogonal by Löwdin's method, and our own script averages over energy, so counts and shares are approximate.", "A shell's centre is the mean energy of the middle 80% of its filled states, over all its element's atoms, and its marks are the means around their 10% and 90% points. Its count includes its share of the bonds, so a formally empty shell has one too.", "In our tests against measurement (in arXiv:1505.05245 and arXiv:2007.11150), r²SCAN put the d states of Zn and Cd 1.6 to 3.2 eV too high.", "Energies are from the valence-band top, and states are counted down to −12 eV, or −17 for Cd 4d, Sn 5s, Sn 5p and Cl 3p. A shell may have gaps between its marks, so its centre is a mean and needn't be a level. Weight in a distant band can pull a mark far out, and the centre too.", "The U lowers the filled states of the shell that it acts on and raises the empty ones, so these figures depend on its size.", "The shares of the highest filled and the lowest empty state are means over any states that are degenerate with them. Those within 0.3 eV can differ, since a flatter band nearby can outweigh that state.", "These states are calculated without spin–orbit coupling, which would split Sn 5p.", "The remaining notes are on the crystal's structure and ground state.", "In our tests on five chlorides and bromides, the gap in r²SCAN with a U was up to 1.5 eV too narrow.", "r²SCAN+U+rVV10 can choose the wrong magnetic order, or give one to a crystal that really has none."], "caution": "Some of these results are doubtful; see the notes after them.", "structure": {"cell": {"a": 5.982, "b": 7.797, "c": 6.317, "beta": 90.38}, "sites": [["Cd", "1a", 0, 0, 0], ["Mn", "2l", 0.5, 0.2432, 0.5], ["Sn", "1b", 0, 0.5, 0], ["Cl", "2m", 0.2645, 0, 0.6551], ["Cl", "2n", 0.276, 0.5, 0.6401], ["Cl", "4o", 0.2565, 0.2338, 0.1697]], "relaxed_in": "r²SCAN+U+rVV10 (U = 1.7 eV on Mn)", "starting_structure": "a calculated one from the Alexandria database"}, "values": {"filled_shells": {"Cd 4d": {"electrons_per_atom": 10.0, "centre_eV": -8.11, "lower_mark_eV": -8.3, "upper_mark_eV": -7.6}, "Mn 3d": {"electrons_per_atom": 5.2, "centre_eV": -3.6, "lower_mark_eV": -4.9, "upper_mark_eV": -1.5}, "Sn 5s": {"electrons_per_atom": 2.0, "centre_eV": -4.56, "lower_mark_eV": -8.0, "upper_mark_eV": -0.2}, "Sn 5p": {"electrons_per_atom": 1.3, "centre_eV": null, "lower_mark_eV": null, "upper_mark_eV": -2.5}, "Cl 3p": {"electrons_per_atom": 5.6, "centre_eV": -3.05, "lower_mark_eV": -4.9, "upper_mark_eV": -1.6}}, "shares_within_0.3_eV_of_the_valence_band_top_percent": {"Cl 3p": 61, "Sn 5s": 31, "Mn 3d": 5, "the rest": 2}, "shares_within_0.3_eV_of_the_conduction_band_bottom_percent": {"Mn 3d": 26, "Cl 3p": 13, "Sn 5p": 4, "the rest": 57}, "shares_of_the_highest_filled_state_percent": {"Cl 3p": 63, "Sn 5s": 31, "Mn 3d": 4, "the rest": 2}, "shares_of_the_lowest_empty_state_percent": {"Cl 3p": 15, "Mn 3d": 2, "Sn 5s": 2, "Sn 5p": 1, "the rest": 79}}, "ground_state": {"method": "r²SCAN+U+rVV10", "program": "our DFT code", "energy_above_hull_meV_per_atom": 45, "magnetic_order": "antiferromagnetic"}, "notes_on_the_results": {"notes": ["Part of Sn 5p lies far down, among the s bands, which pull its lower mark down to −15.4 eV, and can pull its centre too, which comes out at −5.82 eV, so neither is given as a value.", "The rest of the states lies in shells that aren't named, such as most elements' outer s, or in no orbital, as between the atoms. At the conduction-band bottom it is so large that the named shells are a poor description. Most metals' empty p shells aren't projected on, so their neighbours' counts and shares take in part of that weight."]}, "run_times": {"this_property": ["Our DFT code, r²SCAN+U+rVV10 single point with density of states (24 atoms, 60 k-points, 350-point k-mesh for the density of states, spin-polarised): 2.8 min on 16 vCPUs (Intel Xeon)."]}}